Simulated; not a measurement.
{"property": "capture of carriers at a defect's level", "host": "Hf₀.₅Zr₀.₅O₂ in hafnia's polar orthorhombic form, with Hf and Zr in alternate (001) planes", "formula": "HfZrO4", "space_group": "Pc", "defect": "Al on a site of Zr next to a vacancy of O", "symbol": "Al_Zr–v_O", "level": "(0/-1)", "series": ["Capture at the levels of Al_Zr–v_O in Hf₀.₅Zr₀.₅O₂ in hafnia's polar orthorhombic form, with Hf and Zr in alternate (001) planes", "Capture at the (0/-1) level of Al_Zr in Hf₀.₅Zr₀.₅O₂ in hafnia's polar orthorhombic form, with Hf and Zr in alternate (001) planes, alone and with a neighbouring defect", "Capture at the (0/-1) level of v_O in Hf₀.₅Zr₀.₅O₂ in hafnia's polar orthorhombic form, with Hf and Zr in alternate (001) planes, alone and with a neighbouring defect"], "method": "Every value is calculated by DFT, and not measured, in our plane-wave PAW DFT code. Each is under its method's name: the screened hybrid HSE06; DD-r²SCAN, which is r²SCAN with a share of 1/ε∞ = 0.205 of unscreened exact exchange; the middle-range hybrid HISS; or plain r²SCAN, whose gap is too narrow. The cell has 144 sites, on r²SCAN's lattice, with one mean-value k-point and smooth cutoffs centred on 510 eV (HSE06 and HISS) and 540 eV (DD-r²SCAN and r²SCAN). Each charge's start came from a search of many sites, shapes and spins in r²SCAN and HSE06, on an earlier build. HSE06 relaxed those starts. To find two states that a downhill path joins, one charge's structure is then given the other charge and relaxed. Each method relaxed both states at those spins, and followed each along the line through the minima, with closed shells kept unpolarised. Lower electronic states were searched for at both minima's structures, and not at the other points. The points take a looser SCF tolerance than the default, which moved a test's energy by under 0.2 meV. Where the carrier leaves its orbital on the defect, the difference of the two curves is extended as a straight line. Levels have Kumagai and Oba's correction (Phys. Rev. B 89, 195205), and count from that method's own band edges. The ions beyond the cell are added, as a second vibration that a point charge displaces, to the relaxation energies, Huang–Rhys factors, light, barriers and cross-sections. Cross-sections follow Alkauskas, Yan and Van de Walle (Phys. Rev. B 90, 075202), on each method's anharmonic curves. All take HSE06's electron–phonon coupling with the bands within 26 meV of the edge, uncorrected for the cell's charge, and a point charge's Sommerfeld factor at HSE06's harmonic mean mass. That analysis is by our own code. There is no spin–orbit coupling, dispersion term, vibrational entropy or narrowing of the gap by vibrations.", "lab_check": {"result": "This kind missed most of the marks that were set before it was compared with measurements. Only its levels passed. The figures are HSE06's, mostly for Si, Ge and GaN, and no gate oxide or silicon nitride was checked.", "levels": "Passed in HSE06 and DD-r²SCAN, and missed in the other two. 55 of 57 were found, and missed by 0.13 eV on average (10% of the gap), and by up to 0.67. DD-r²SCAN's missed by 0.13, HISS's by 0.18 and r²SCAN's by 0.28. Differences within a host missed by 0.14 eV, which is 90% of their mean size, though those over 0.2 eV had the right sign in 93% of pairs. The only three in oxides (Ga₂O₃ and ZnO) were all about 0.4 eV too shallow (34 to 71% of their depth). HSE06's gaps of GaN and AlN are 8% too narrow, and the other hybrids' 5 to 16% too wide. Oxides' gaps may be further off.", "relaxation_energies": "Missed. 20 were too large by 0.17 eV on average (53% of the measured mean), as an offset and not a factor, and the other hybrids' were larger still. In GaN about 0.07 eV of that comes from how the measured ones are defined. Changes within a host were good to 28%, and those over 0.1 eV had the right sign in 96% of pairs. Ten phonon energies were 37% too low, largely as they leave out the ions beyond the cell.", "light": "Missed. All 16 energies were too low, by 0.45 eV on average (17%; DD-r²SCAN's missed by 12% and HISS's by 11%) and by up to 1.3 in ZnO, though changes over 0.2 eV within a host all had the right sign. Ten widths in GaN were within 11% on average, but their order was unreliable.", "cross_sections": "Missed badly. 30 of 44 got a value. The 16 that release under three times their relaxation energy were off by a median factor of 10, and by up to 10⁵. The other 14 were off by a median factor of about 6,000, and by up to 10¹⁰ or more, nearly all too low, as were all 7 at attractive centres.", "barriers": "Missed. The cross-sections' own had a value for only 11, which missed by 0.02 eV on average, or as much as their size. Of the 16 classical barriers on the curves, 8 were under 0.1 eV, and the rest were 0.12 to 2.3 eV. So a high barrier or a small cross-section here doesn't show that the real capture is slow."}, "known_error": "A random sample, of 69 levels of 25 defects, was repeated in HSE06 in a cell about twice as large, at one k-point. In gaps over 2 eV the levels moved by 0.3% of the gap on average, the relaxation energies by 1.5% of their mean and the barriers by 5% of theirs. In narrower gaps those were 1.3%, 7% and 27%, the last mostly in a few cases. Cross-sections typically moved under twofold, but at worst by over 10⁵ (in Ge). By the later, fuller set of those repeats, about one in nine distances between the minima, and one in seven Huang–Rhys factors, moved by 10% or more. Searching 26 crossings in all coordinates changed their barriers by about 20% of their mean, and lowered 5 by over 0.1 eV. In a small cell, VASP's HSE06 repeated 172 sums of the two relaxation energies to 0.3% of their mean in the wider gaps, and to 0.5% in the narrower. In one more it ended in another electronic state, and was 55% higher. A barrier that rests on an extended curve is rough. Searching 61 defects again, with three times the random moves, found a lower state at 7 of their 183 stable charges (4%).", "definitions": "Q is the mass-weighted distance along the straight line from the higher charge's minimum (x = 0) to the lower's (x = 1). A charge's relaxation energy is its energy at the other's structure above its own minimum. Its phonon energy is from the cell's curvature along Q about that minimum, and its Huang–Rhys factor counts the phonons in its relaxation. A barrier on the curves is the least classical energy at which the two states meet, with the carrier at its band's edge. Tunnelling or a crossing off the line can make a real activation energy far lower, and a repulsive centre's field adds to it. Marcus's is (released − λ)²/4λ, for the mean relaxation energy λ, where the two are within twofold. A capture is inverted if it releases more than the final charge's relaxation energy. Light's energies are vertical ones, between the level and that band's edge. They're given where they lie in the gap and both charges keep the carrier on the defect, and don't show that it glows. A width is at half height, for a Gaussian. It takes one vibration along the line for all those in the cell, and so is narrower than they would give wherever soft and stiff ones both take part. A cross-section is for direct capture by many phonons alone, into one final structure, and is the coefficient over √(3kT/m), with the density-of-states mass. It leaves out capture through excited or hydrogen-like states, other vibrations, Auger capture and light, so a real one can be far larger. The carrier is taken to be in its band, though many oxides trap holes by themselves. A host's atom between the sites, with an empty site beside it, has sometimes just swung aside by about 1 Å, with its bonds whole. A small v is a vacancy.", "notes_with_values_in_HSE06_unless_they_name_another_method": ["In this host HSE06 traps a hole with no defect, about 0.35 eV from its band's edge. So a defect binds one only by as much as its level is deeper than that."], "band_gap_eV": {"HSE06": 5.62, "DD-r²SCAN": 6.33, "HISS": 6.49, "r²SCAN": 4.47}, "level_above_valence_band_eV": {"HSE06": 4.36, "DD-r²SCAN": 4.8, "HISS": 5.04, "r²SCAN": 3.61}, "distance_between_the_minima_u½Å": {"HSE06": 2.78, "DD-r²SCAN": 2.78, "HISS": 2.82, "r²SCAN": 2.67}, "longest_move_of_an_atom_Å": {"HSE06": 0.12, "DD-r²SCAN": 0.12, "HISS": 0.12, "r²SCAN": 0.12}, "part_of_each_relaxation_energy_from_ions_beyond_the_cell_eV": 0.29, "states": [{"charge": 0, "net_spin_μB": 1, "structure_in_HSE06": "One Al lies on a 7-fold site of Zr, with 6 O at 1.90 to 2.14 Å. A 4-fold site of O is empty, 2.51 Å from the Al.", "relaxation_energy_eV": {"HSE06": 0.96, "DD-r²SCAN": 0.98, "HISS": 1.03, "r²SCAN": 0.88}, "phonon_energy_meV": {"HSE06": 27, "DD-r²SCAN": 27, "HISS": 28, "r²SCAN": 26}, "Huang_Rhys_factor": {"HSE06": 29.0, "DD-r²SCAN": 29.0, "HISS": 30.0, "r²SCAN": 26.0}}, {"charge": -1, "net_spin_μB": 0, "structure_in_HSE06": "One Al lies on a 7-fold site of Zr, with 6 O at 1.90 to 2.15 Å. A 4-fold site of O is empty, 2.51 Å from the Al.", "relaxation_energy_eV": {"HSE06": 0.89, "DD-r²SCAN": 0.92, "HISS": 0.98, "r²SCAN": 0.79}, "phonon_energy_meV": {"HSE06": 27, "DD-r²SCAN": 27, "HISS": 28, "r²SCAN": 26}, "Huang_Rhys_factor": {"HSE06": 26.0, "DD-r²SCAN": 27.0, "HISS": 28.0, "r²SCAN": 23.0}}], "electron_capture": {"reaction": "Al_Zr–v_O(0) + e⁻ → Al_Zr–v_O(-1)", "centre": "neutral", "energy_released_eV": {"HSE06": 1.26, "DD-r²SCAN": 1.53, "HISS": 1.46, "r²SCAN": 0.86}, "barrier_on_the_curves_eV": {"HSE06": 0.04, "HISS": 0.07, "r²SCAN": 0.0}, "Marcus's_barrier_eV": {"HSE06": 0.03, "DD-r²SCAN": 0.09, "HISS": 0.05, "r²SCAN": 0.0}, "emitted_light_eV": {"HSE06": 0.36, "DD-r²SCAN": 0.62, "HISS": 0.48, "r²SCAN": 0.07}, "its_width_at_0_K_eV": {"DD-r²SCAN": 0.46}, "absorbed_light_that_frees_the_carrier_eV": {"HSE06": 2.21, "DD-r²SCAN": 2.51, "HISS": 2.49, "r²SCAN": 1.73}, "direct_multiphonon_cross_section_at_300_K_cm²": {"HSE06": 4.8e-15, "DD-r²SCAN": 7.4e-16, "HISS": 2.5e-15, "r²SCAN": 1.3e-14}, "its_range_among_the_hybrids_in_decades": 0.8, "in_HSE06": {"coupling_eV_per_u½Å": 0.023, "coupling_taken_at": "Al_Zr–v_O(-1)", "Sommerfeld_factor_at_300_K": 1.0, "coefficient_at_300_K_cm³_per_s": 4.2e-08, "cross_section_cm²": {"150 K": 5.1e-15, "450 K": 4.8e-15}, "its_activation_energy_near_300_K_eV": 0.0}}, "hole_capture": {"reaction": "Al_Zr–v_O(-1) + h⁺ → Al_Zr–v_O(0)", "centre": "attractive", "energy_released_eV": {"HSE06": 4.36, "DD-r²SCAN": 4.8, "HISS": 5.04, "r²SCAN": 3.61}, "barrier_on_the_curves_eV": {"HSE06": "over 2.5", "DD-r²SCAN": "over 2.5", "HISS": "over 2.5"}, "Marcus's_barrier_eV": {"HSE06": "over 2.5", "DD-r²SCAN": "over 2.5", "HISS": "over 2.5", "r²SCAN": 2.32}, "emitted_light_eV": {"HSE06": 3.41, "DD-r²SCAN": 3.82, "HISS": 4.0, "r²SCAN": 2.73}, "its_width_at_0_K_eV": {"HSE06": 0.48, "DD-r²SCAN": 0.49, "HISS": 0.5, "r²SCAN": 0.47}, "absorbed_light_that_frees_the_carrier_eV": {"HSE06": 5.25, "DD-r²SCAN": 5.71, "HISS": 6.01, "r²SCAN": 4.4}, "doubts_on_the_cross_section": "In HSE06 the capture releases over three times its relaxation energy, where one vibration gives far too little, and other routes usually take over. The coupling along the line is very weak, as it is where symmetry forbids it, so other vibrations, or a band just past the edge, may carry the capture. An attractive centre often captures much faster through its hydrogen-like states.", "direct_multiphonon_cross_section_at_300_K_cm²": {"HSE06": "under 1e-24", "DD-r²SCAN": "under 1e-24", "HISS": "under 1e-24", "r²SCAN": "under 1e-24"}, "in_HSE06": {"coupling_eV_per_u½Å": 0.0028, "coupling_taken_at": "Al_Zr–v_O(0)", "Sommerfeld_factor_at_300_K": 9.0}}, "agreement_between_methods": {"the_level_lies": {"in the gap's upper half": "HSE06, DD-r²SCAN, HISS and r²SCAN"}, "the_lower_barrier_on_the_curves_is": {"the electron's": "HSE06, DD-r²SCAN, HISS and r²SCAN"}, "the_electron's_capture_is": {"inverted": "HSE06, DD-r²SCAN, HISS and r²SCAN"}, "the_hole's_capture_is": {"inverted": "HSE06, DD-r²SCAN, HISS and r²SCAN"}, "range_of_λ_among_the_hybrids_as_percent_of_its_mean": 8}, "atoms_in_HSE06": {"orbital_that_takes_the_carrier": "By Löwdin's projections at x = 0.5 and one k-point, which can make like atoms differ, it has 35% on Zr1 (mostly d), 23% on Hf1 (mostly d) and 20% on Hf2 (mostly d), and 4% on the half of the atoms that is furthest from the defect.", "bonds_and_near_distances_that_change_most_Å_from_0_to_-1": ["Hf1–Hf2 3.616 → 3.413", "Hf1–Zr1 3.518 → 3.326", "Hf2–Zr1 3.438 → 3.279", "O13–Hf1 2.078 → 2.194", "O3–Zr2 2.722 → 2.618", "O12–Zr1 2.148 → 2.248", "O14–Hf2 2.037 → 2.113", "O11–Hf2 2.249 → 2.314", "Hf1–O10 2.101 → 2.142"], "shortest_distances_between_a_vacancy's_neighbours_Å": ["Hf–Zr 3.44 → 3.28 (3.42 in the perfect crystal)", "Hf–Zr 3.52 → 3.33 (3.48 in the perfect crystal)", "Hf–Hf 3.62 → 3.41 (3.53 in the perfect crystal)", "Hf–Al 3.68 → 3.61 (3.48 in the perfect crystal)", "Al–Zr 3.80 → 3.73 (3.54 in the perfect crystal)", "Hf–Al 4.17 → 4.09 (3.91 in the perfect crystal)"], "columns": "atom | place at x = 0, in Å from the defect's middle | move to x = 1, in Å | moments at x = 0 and 1, in μB | Bader charges likewise", "nearest_atoms": ["Al1 | -0.87 0.57 0.70 | 0.01 -0.01 0.01 | 0.02 0.00 | 2.59 2.58", "O1 | 0.14 1.94 -0.14 | -0.01 0.00 0.01 | 0.00 0.00 | -1.49 -1.49", "O2 | -1.28 1.44 2.35 | 0.00 0.01 0.00 | 0.00 0.00 | -1.47 -1.48", "O3 | -1.38 -0.66 -0.69 | -0.07 -0.03 0.03 | 0.01 0.00 | -1.49 -1.49", "O4 | -2.46 1.45 -0.09 | 0.00 0.01 -0.01 | 0.00 0.00 | -1.43 -1.43", "O5 | 0.58 -0.51 1.58 | -0.01 0.02 0.04 | 0.02 0.00 | -1.49 -1.49", "O6 | -2.00 -0.88 1.80 | 0.00 -0.01 0.02 | 0.00 0.00 | -1.43 -1.43", "Hf1 | 2.31 0.44 -1.99 | -0.07 -0.09 0.04 | 0.21 0.00 | 2.62 2.45", "Zr1 | 1.97 -1.95 0.57 | -0.02 0.06 -0.08 | 0.36 0.00 | 2.38 2.10", "Hf2 | -0.39 -1.96 -1.93 | 0.07 0.06 0.05 | 0.16 0.00 | 2.67 2.53", "O7 | 0.68 -0.54 -3.08 | -0.01 0.00 -0.08 | 0.03 0.00 | -1.42 -1.41", "O8 | 0.19 -2.90 -0.17 | -0.01 -0.03 0.02 | 0.03 0.00 | -1.39 -1.38", "O9 | 3.50 -0.94 -0.70 | 0.05 0.01 0.00 | 0.03 0.00 | -1.41 -1.39", "O10 | 2.77 1.38 -0.16 | -0.01 -0.01 0.02 | 0.01 0.00 | -1.37 -1.37", "Zr2 | -3.35 -1.98 0.65 | 0.01 0.02 -0.01 | 0.00 0.00 | 2.73 2.73", "O11 | -1.97 -0.95 -3.18 | 0.00 0.02 -0.01 | 0.00 0.00 | -1.39 -1.39", "O12 | 1.34 -2.91 2.38 | -0.02 0.00 0.01 | 0.01 0.00 | -1.38 -1.39", "O13 | 3.99 1.44 -2.70 | 0.01 -0.02 0.01 | 0.01 0.00 | -1.37 -1.38", "O14 | -1.28 -3.62 -2.71 | 0.02 0.00 0.03 | 0.01 0.00 | -1.37 -1.38"]}, "curves_in_HSE06": {"columns": "x | Q in u½Å | the cell's energy in eV above its own minimum, of Al_Zr–v_O(0) | of Al_Zr–v_O(-1). Brackets mark a point that the curve leaves out, as one charge's electrons are changing their state there or before it, and a dash one that wasn't obtained.", "points": ["-2.04 | -5.66 | 2.458 | –", "-1.47 | -4.08 | 1.387 | (2.834)", "-0.95 | -2.65 | 0.596 | (2.005)", "-0.46 | -1.27 | 0.138 | 1.217", "0.00 | 0.00 | 0.000 | 0.605", "0.25 | 0.69 | 0.041 | 0.348", "0.50 | 1.39 | 0.167 | 0.158", "0.75 | 2.08 | 0.377 | 0.040", "1.00 | 2.78 | 0.672 | 0.000", "1.47 | 4.08 | 1.457 | 0.148", "1.94 | 5.38 | 2.558 | 0.610", "2.41 | 6.69 | 3.974 | 1.410", "2.89 | 8.03 | 5.766 | 2.611"]}, "host_crystal": {"primitive_cell_Å": ["0.0000 5.0511 0.0000", "-0.0077 0.0000 5.0781", "5.2654 0.0000 -0.0080"], "supercell_matrix": [[-2, 1, -1], [1, -2, -1], [-1, -2, 1]], "nearest_image_Å": 12.5, "means_over_directions_in_r²SCAN": {"optical_permittivity": 4.88, "static_permittivity": 23.6, "mean_longitudinal_optical_phonon_meV": 83}, "masses_of_one_band_and_valley_in_HSE06": {"electron": {"density_of_states": 1.8, "harmonic_mean": 1.8}, "hole": {"density_of_states": 2.5, "harmonic_mean": 1.7}}}, "run_times": ["HSE06 relaxation and search for lower electronic states in our DFT code, 3 runs (143 atoms): 33 to 48 s each on one H100.", "HSE06 in our DFT code: both charges' relaxations, the points of both curves, and the searches for lower electronic states (143 atoms): 215 s on one H100.", "HSE06 relaxation of the perfect supercell, and band edges in the primitive cell, in our DFT code (144 atoms): 24 s on one H200.", "HSE06 electron–phonon couplings with the band edges in our DFT code (143 atoms): 156 s on one H100.", "DD-r²SCAN in our DFT code: both charges' relaxations, the points of both curves, and the searches for lower electronic states (143 atoms): 257 s on one H100.", "DD-r²SCAN relaxation of the perfect supercell, and band edges in the primitive cell, in our DFT code (144 atoms): 24 s on one H200.", "HISS in our DFT code: both charges' relaxations, the points of both curves, and the searches for lower electronic states (143 atoms): 371 s on one H100.", "HISS relaxation of the perfect supercell, and band edges in the primitive cell, in our DFT code (144 atoms): 34 s on one H200.", "r²SCAN in our DFT code: both charges' relaxations, the points of both curves, and the searches for lower electronic states (143 atoms): 1,081 s on 32 vCPUs (Intel Xeon 6975P-C).", "r²SCAN relaxation of the perfect supercell, and band edges in the primitive cell, in our DFT code (144 atoms): 17 s on 32 vCPUs (AMD EPYC)."]}